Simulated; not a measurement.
{"formula": "Sc2PdGa", "space_group": "Fm-3m", "property": "plasma frequency and Fermi velocity", "method": {"name": "r²SCAN", "program": "The DFT code and BoltzTraP2 26.3.1", "known_error": "In our tests on 28 metals, its plasma frequencies missed the measured ones by 13% in the median and were mostly too high, most of all in the magnets Fe and FeSn, at 1.7 and 2.6 times the measured."}, "notes": ["BoltzTraP2 interpolated the bands from 256 irreducible k-points. The sums over the Fermi surface are at 300 K, without spin–orbit coupling. The plasma frequency is Drude's, unscreened. All electrons are taken to have one mean free path λ, which isn't calculated. Correlations that make electrons heavier are left out."], "values": {"plasma_frequency_eV": 5.4, "rms_fermi_velocity_1e5_m_per_s": 5.96, "resistivity_times_mean_free_path_1e-16_ohm_m2": 10.4}, "structure": {"cell": {"a": 6.653}, "sites": [["Sc", "8c", 0.25, 0.25, 0.25], ["Pd", "4a", 0, 0, 0], ["Ga", "4b", 0.5, 0.5, 0.5]], "relaxed_in": "r²SCAN", "starting_structure": "a calculated one from the Alexandria database"}, "ground_state": {"method": "r²SCAN", "program": "dft", "energy_above_hull_meV_per_atom": 17, "magnetic_order": "none"}, "notes_on_the_results": {"notes": ["On their own k-mesh, these sums have 0.58 states per eV and atom at the Fermi level.", "The remaining notes are on the crystal's structure and ground state.", "Another structure of this formula, one from OQMD in space group P4/mmm, lies 12 meV per atom below the crystal."]}, "run_times": {"this_property": ["r²SCAN single point with band energies, 5 runs (4 atoms, 9×9×9 k-mesh): from 7 s (bands at 45 k-points) to 14 s (bands at 320 k-points) on 4 vCPUs (Intel Xeon), summing to 48 s.", "BoltzTraP2, band interpolation and Boltzmann transport, 3 runs (4 atoms, 4 bands): from 10 s (45 irreducible k-points) to 11 s (256 irreducible k-points) on 4 vCPUs (AMD EPYC), summing to 32 s.", "Together these used 5.3 vCPU-minutes."]}}